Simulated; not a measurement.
{"formula": "Fe2O2(TeO3)", "space_group": "P2_1/c", "property": "orbital make-up of the electronic states", "method": {"name": "r²SCAN+U (U = 2.5 eV on Fe), with Löwdin's projections of the states", "program": "our DFT code", "known_error": "In our tests on eleven compounds of Cr to Ni, VASP's U, which acts on other orbitals than our DFT code's, gave the d states 1 to 9 points more of the valence edge, in one made the lowest empty state another band's, and moved the d states' centre up by up to 0.4 eV and the anion's p down by up to 0.6 in the five where those were compared, while another choice of orbitals often changes a share by 10 to 60% of itself."}, "notes": ["Our DFT code projects the states on free atoms' orbitals, made orthogonal by Löwdin's method, and our own script averages over energy, so counts and shares are approximate.", "A shell's centre is the mean energy of the middle 80% of its filled states, over all its element's atoms, and its marks are the means around their 10% and 90% points. Its count includes its share of the bonds, so a formally empty shell has one too.", "What a shell has below the lowest energy that is counted, as in the 2s bands of N, O and F, is left out, so its count can be short.", "Energies are from the valence-band top, and states are counted down to −12 eV, or −17 for Te 5s. A shell may have gaps between its marks, so its centre is a mean and needn't be a level. Weight in a distant band can pull a mark far out, and the centre too.", "The U lowers the filled states of the shell that it acts on and raises the empty ones, so these figures depend on its size.", "The shares of the highest filled and the lowest empty state are means over any states that are degenerate with them. Those within 0.3 eV can differ, since a flatter band nearby can outweigh that state.", "The rest of the states lies in shells that aren't named, such as most elements' outer s, or in no orbital, as between the atoms. Most metals' empty p shells aren't projected on, so their neighbours' counts and shares take in part of that weight.", "These states are calculated without spin–orbit coupling, which would split Te 5p.", "The remaining notes are on the crystal's structure and ground state.", "In our tests on oxides, the gap in r²SCAN with a U missed measured ones by 0.5 eV on average, and was about as often too wide as too narrow.", "r²SCAN+U can choose the wrong magnetic order, or give one to a crystal that really has none."], "structure": {"cell": {"a": 7.699, "b": 4.955, "c": 10.878, "beta": 103.07}, "sites": [["Fe", "4e", 0.0322, 0.0634, 0.3675], ["Fe", "4e", 0.1838, 0.04, 0.0928], ["Te", "4e", 0.3582, 0.5513, 0.3359], ["O", "4e", 0.0519, 0.7505, 0.4847], ["O", "4e", 0.0945, 0.625, 0.7308], ["O", "4e", 0.2321, 0.1056, 0.6851], ["O", "4e", 0.2594, 0.2078, 0.9362], ["O", "4e", 0.4233, 0.6293, 0.6576]], "relaxed_in": "r²SCAN+U (U = 2.5 eV on Fe)", "starting_structure": "a calculated one from the Materials Project"}, "values": {"filled_shells": {"Fe 3d": {"electrons_per_atom": 5.6, "centre_eV": -5.66, "lower_mark_eV": -7.0, "upper_mark_eV": -1.8}, "Te 5s": {"electrons_per_atom": 1.4, "centre_eV": -8.26, "lower_mark_eV": -10.4, "upper_mark_eV": -0.9}, "Te 5p": {"electrons_per_atom": 1.9, "centre_eV": -4.44, "lower_mark_eV": -6.7, "upper_mark_eV": -1.1}, "O 2p": {"electrons_per_atom": 5.1, "centre_eV": -2.93, "lower_mark_eV": -6.2, "upper_mark_eV": -0.8}}, "shares_within_0.3_eV_of_the_valence_band_top_percent": {"O 2p": 73, "Fe 3d": 22, "Te 5p": 2, "Te 5s": 1, "the rest": 3}, "shares_within_0.3_eV_of_the_conduction_band_bottom_percent": {"Fe 3d": 89, "O 2p": 7, "Te 5p": 2, "the rest": 2}, "shares_of_the_highest_filled_state_percent": {"O 2p": 74, "Fe 3d": 22, "Te 5p": 1, "the rest": 2}, "shares_of_the_lowest_empty_state_percent": {"Fe 3d": 91, "O 2p": 5, "Te 5p": 2, "the rest": 2}}, "ground_state": {"method": "r²SCAN+U", "program": "our DFT code", "energy_above_hull_meV_per_atom": 1, "magnetic_order": "antiferromagnetic"}, "run_times": {"this_property": ["Our DFT code, r²SCAN+U single point with density of states (32 atoms, 60 k-points, 528-point k-mesh for the density of states, spin-polarised): 8.5 min on 16 vCPUs (AMD EPYC)."]}}